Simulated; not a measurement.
{"series": "The ions of M(vinyl)(OMe)3, in the gas", "what_changes": "the central atom, M", "about": "These values are gathered from the members' own records, and the series may have further members that aren't given here. A pair of members is compared in the methods that have both. The methods disagree on it if two put it in opposite orders, each by more than any stated margin, and it's otherwise too close to tell if one is within that margin. Signs are counted likewise. A percentage is null where the mean size is within the margin. Agreement between methods doesn't show that they're right.", "quantities": [{"quantity": "the vertical ionisation energy, in eV", "methods_and_checks": ["Single points in PySCF, in a triple-zeta basis with diffuse functions (quadruple zeta for CCSD(T)), on ωB97X-D3(BJ) structures, with a shared spin–orbit shift and, unless the value is vertical, zero-point energy. A member may never have been made. The check that follows covers only the members that are marked as within it. On 24 measured vertical ionisation energies of transition metals' compounds (d⁰ and d¹⁰ halides and oxides, metallocenes and two carbonyls), ωB97M-V is off by a mean of 0.22 eV (2.3%), which passes the limit of 5% that was set beforehand, as do its trends."], "members": [{"member": "Ti(vinyl)(OMe)3", "ωB97M-V": 9.25, "PBE0-D3(BJ)": 9.03, "r²SCAN-D4": 8.73, "B2GP-PLYP-D3(BJ)": 9.21}, {"member": "Zr(vinyl)(OMe)3", "ωB97M-V": 9.07, "PBE0-D3(BJ)": 8.76, "r²SCAN-D4": 8.4, "B2GP-PLYP-D3(BJ)": 8.95}, {"member": "Hf(vinyl)(OMe)3", "ωB97M-V": 9.31, "PBE0-D3(BJ)": 8.98, "r²SCAN-D4": 8.6, "B2GP-PLYP-D3(BJ)": 9.2}], "agreement": {"margin": 0.05, "all methods": {"on_each_member's_sign": {"agree": 3, "disagree": 0}, "on_each_pair's_order": {"agree": 2, "disagree": 1}}, "PBE0-D3(BJ) against ωB97M-V": {"on_each_member's_sign": {"agree": 3, "disagree": 0}, "on_each_pair's_order": {"agree": 2, "disagree": 0, "too_close_to_tell": 1}, "mean_difference": -0.287, "mean_absolute_difference_as_percent_of_the_mean_size": 3.1, "mean_absolute_difference_in_changes_between_members_as_percent_of_their_mean_size": 45.8}, "r²SCAN-D4 against ωB97M-V": {"on_each_member's_sign": {"agree": 3, "disagree": 0}, "on_each_pair's_order": {"agree": 2, "disagree": 1}, "mean_difference": -0.633, "mean_absolute_difference_as_percent_of_the_mean_size": 6.9, "mean_absolute_difference_in_changes_between_members_as_percent_of_their_mean_size": 79.2}, "B2GP-PLYP-D3(BJ) against ωB97M-V": {"on_each_member's_sign": {"agree": 3, "disagree": 0}, "on_each_pair's_order": {"agree": 2, "disagree": 0, "too_close_to_tell": 1}, "mean_difference": -0.09, "mean_absolute_difference_as_percent_of_the_mean_size": 1.0, "mean_absolute_difference_in_changes_between_members_as_percent_of_their_mean_size": 33.3}}}, {"quantity": "the adiabatic ionisation energy, in eV", "methods_and_checks": ["Single points in PySCF, in a triple-zeta basis with diffuse functions (quadruple zeta for CCSD(T)), on ωB97X-D3(BJ) structures, with a shared spin–orbit shift and, unless the value is vertical, zero-point energy. A member may never have been made. Each ion has the lowest form that any start reached. Other isomers weren't searched for, and may lie lower. The check that follows covers only the members that are marked as within it. On 23 measured adiabatic ionisation energies of transition metals' compounds (small oxides, carbonyls, Cp compounds and three monofluorides), ωB97M-V is off by a mean of 0.22 eV (2.9%), which passes the limit of 5% that was set beforehand, as do its trends."], "members": [{"member": "Ti(vinyl)(OMe)3", "ωB97M-V": 8.1, "PBE0-D3(BJ)": 7.95, "r²SCAN-D4": 7.8, "B2GP-PLYP-D3(BJ)": 7.92}, {"member": "Zr(vinyl)(OMe)3", "ωB97M-V": 8.02, "PBE0-D3(BJ)": 7.89, "r²SCAN-D4": 7.74, "B2GP-PLYP-D3(BJ)": 7.93}, {"member": "Hf(vinyl)(OMe)3", "ωB97M-V": 8.21, "PBE0-D3(BJ)": 8.08, "r²SCAN-D4": 7.94, "B2GP-PLYP-D3(BJ)": 8.13}], "agreement": {"margin": 0.05, "all methods": {"on_each_member's_sign": {"agree": 3, "disagree": 0}, "on_each_pair's_order": {"agree": 2, "disagree": 0, "too_close_to_tell": 1}}, "PBE0-D3(BJ) against ωB97M-V": {"on_each_member's_sign": {"agree": 3, "disagree": 0}, "on_each_pair's_order": {"agree": 3, "disagree": 0}, "mean_difference": -0.137, "mean_absolute_difference_as_percent_of_the_mean_size": 1.7, "mean_absolute_difference_in_changes_between_members_as_percent_of_their_mean_size": 10.5}, "r²SCAN-D4 against ωB97M-V": {"on_each_member's_sign": {"agree": 3, "disagree": 0}, "on_each_pair's_order": {"agree": 3, "disagree": 0}, "mean_difference": -0.283, "mean_absolute_difference_as_percent_of_the_mean_size": 3.5, "mean_absolute_difference_in_changes_between_members_as_percent_of_their_mean_size": 15.8}, "B2GP-PLYP-D3(BJ) against ωB97M-V": {"on_each_member's_sign": {"agree": 3, "disagree": 0}, "on_each_pair's_order": {"agree": 2, "disagree": 0, "too_close_to_tell": 1}, "mean_difference": -0.117, "mean_absolute_difference_as_percent_of_the_mean_size": 1.4, "mean_absolute_difference_in_changes_between_members_as_percent_of_their_mean_size": 52.6}}}, {"quantity": "the adiabatic electron affinity, in eV", "methods_and_checks": ["Single points in PySCF, in a triple-zeta basis with diffuse functions (quadruple zeta for CCSD(T)), on ωB97X-D3(BJ) structures, with a shared spin–orbit shift and, unless the value is vertical, zero-point energy. A member may never have been made. Each ion has the lowest form that any start reached. Other isomers weren't searched for, and may lie lower. The check that follows covers only the members that are marked as within it. On 36 measured adiabatic electron affinities of transition metals' compounds (mostly oxides and carbonyls, with only two halides), ωB97M-V is off by a mean of 0.20 eV (9.8%), which passes the limit of 12% that was set beforehand, as do its trends."], "members": [{"member": "Ti(vinyl)(OMe)3", "ωB97M-V": 0.66, "PBE0-D3(BJ)": 0.53, "r²SCAN-D4": 0.36, "B2GP-PLYP-D3(BJ)": 0.3}, {"member": "Zr(vinyl)(OMe)3", "note": "In ωB97M-V the anion lies above the neutral and a free electron, so it's at best metastable.", "ωB97M-V": -0.31, "PBE0-D3(BJ)": -0.24, "r²SCAN-D4": -0.15, "B2GP-PLYP-D3(BJ)": -0.41}, {"member": "Hf(vinyl)(OMe)3", "note": "In ωB97M-V the anion lies above the neutral and a free electron, so it's at best metastable.", "ωB97M-V": -0.62, "PBE0-D3(BJ)": -0.48, "r²SCAN-D4": -0.4, "B2GP-PLYP-D3(BJ)": -0.6}], "agreement": {"margin": 0.05, "all methods": {"on_each_member's_sign": {"agree": 3, "disagree": 0}, "on_each_pair's_order": {"agree": 3, "disagree": 0}}, "PBE0-D3(BJ) against ωB97M-V": {"on_each_member's_sign": {"agree": 3, "disagree": 0}, "on_each_pair's_order": {"agree": 3, "disagree": 0}, "mean_difference": 0.0267, "mean_absolute_difference_as_percent_of_the_mean_size": 21.4, "mean_absolute_difference_in_changes_between_members_as_percent_of_their_mean_size": 21.1}, "r²SCAN-D4 against ωB97M-V": {"on_each_member's_sign": {"agree": 3, "disagree": 0}, "on_each_pair's_order": {"agree": 3, "disagree": 0}, "mean_difference": 0.0267, "mean_absolute_difference_as_percent_of_the_mean_size": 42.8, "mean_absolute_difference_in_changes_between_members_as_percent_of_their_mean_size": 40.6}, "B2GP-PLYP-D3(BJ) against ωB97M-V": {"on_each_member's_sign": {"agree": 3, "disagree": 0}, "on_each_pair's_order": {"agree": 3, "disagree": 0}, "mean_difference": -0.147, "mean_absolute_difference_as_percent_of_the_mean_size": 30.2, "mean_absolute_difference_in_changes_between_members_as_percent_of_their_mean_size": 29.7}}}, {"quantity": "the peak of the total cross section for ionisation by electrons, in Å²", "methods_and_checks": ["The binary-encounter-Bethe (BEB) model, on PySCF's Hartree–Fock orbitals with its threshold moved to DFT's ionisation energy, or on G₀W₀'s levels from ωB97X-D3(BJ). Both have core potentials beyond Ne. On 1 measured peak cross section of a transition metal's compound, BEB on Hartree–Fock's levels is off by 0.30 Å² (2.0%), but that is too few to judge."], "members": [{"member": "Ti(vinyl)(OMe)3", "BEB on Hartree–Fock's levels": 20.6, "BEB on G₀W₀'s levels": 24.1}, {"member": "Zr(vinyl)(OMe)3", "BEB on Hartree–Fock's levels": 21.8, "BEB on G₀W₀'s levels": 25.2}, {"member": "Hf(vinyl)(OMe)3", "BEB on Hartree–Fock's levels": 21.7, "BEB on G₀W₀'s levels": 24.9}], "agreement": {"BEB on G₀W₀'s levels against BEB on Hartree–Fock's levels": {"on_each_member's_sign": {"agree": 3, "disagree": 0}, "on_each_pair's_order": {"agree": 3, "disagree": 0}, "mean_difference": 3.37, "mean_absolute_difference_as_percent_of_the_mean_size": 15.8, "mean_absolute_difference_in_changes_between_members_as_percent_of_their_mean_size": 25.0}}}, {"quantity": "the mean static electronic polarisability, in Å³", "methods_and_checks": ["ωB97M-V without its VV10 term, in PySCF, with all electrons in x2c-TZVPPall and diffuse functions. The polarisability is the electronic part alone, from the dipole in small static fields. The check that follows covers only the members that are marked as within it. On 16 measured polarisabilities (of hydrides, halides, three metallocenes and OsO4), ωB97M-V is off by a mean of 0.31 Å³ (3.6%), which passes the limit of 6% that was set beforehand, as do its trends."], "members": [{"member": "Ti(vinyl)(OMe)3", "ωB97M-V": 17.9}, {"member": "Zr(vinyl)(OMe)3", "ωB97M-V": 18.3}, {"member": "Hf(vinyl)(OMe)3", "ωB97M-V": 18.0}]}]}